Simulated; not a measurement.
{"formula": "YNi5As2", "space_group": "Immm", "property": "orbital make-up of the electronic states", "method": {"name": "r²SCAN, with Löwdin's projections of the states", "program": "our DFT code", "known_error": "In our tests on 61 crystals, our DFT code and VASP agreed within 0.05 eV on a centre and 1 point on a share nine times in ten, but another choice of orbitals often changes a share by 10 to 60% of itself, and typically moves a centre by 0.1 eV, or by 0.3 for an early metal's d and 0.7 for a metal's p."}, "notes": ["Our DFT code projects the states on free atoms' orbitals, made orthogonal by Löwdin's method, and our own script averages over energy, so counts and shares are approximate.", "A shell's centre is the mean energy of the middle 80% of its filled states, over all its element's atoms, and its marks are the means around their 10% and 90% points. Its count includes its share of the bonds, so a formally empty shell has one too.", "Energies are from the Fermi level, and states are counted down to −12 eV, or −17 for Y 4d, As 4s and As 4p. A shell may have gaps between its marks, so its centre is a mean and needn't be a level. Weight in a distant band can pull a mark far out, and the centre too.", "Densities of states are of both spins, and are converged to about 5%, except beside narrow peaks and in dips. Those at the Fermi level are averaged over about 0.1 eV, so beside a steep edge they take in its tail.", "The rest of the states lies in shells that aren't named, such as most elements' outer s, or in no orbital, as between the atoms. Most metals' empty p shells aren't projected on, so their neighbours' counts and shares take in part of that weight.", "The d shell of Y is wide enough to take in part of the neighbours' states, so its weight in the filled states and at the Fermi level can be too high."], "caution": "The crystal's structure or ground state is in some doubt; see the notes after the results.", "structure": {"cell": {"a": 3.741, "b": 6.574, "c": 9.02}, "sites": [["Y", "2a", 0, 0, 0], ["Ni", "2d", 0.5, 0, 0.5], ["Ni", "8l", 0, 0.1859, 0.3583], ["As", "4j", 0.5, 0, 0.2494]], "relaxed_in": "r²SCAN", "starting_structure": "a calculated one from the Alexandria database"}, "values": {"filled_shells": {"Y 4d": {"electrons_per_atom": 2.2, "centre_eV": -3.0, "lower_mark_eV": null, "upper_mark_eV": -0.6}, "Ni 3d": {"electrons_per_atom": 8.8, "centre_eV": -2.09, "lower_mark_eV": -3.8, "upper_mark_eV": -0.8}, "As 4s": {"electrons_per_atom": 1.6, "centre_eV": -12.68, "lower_mark_eV": -13.5, "upper_mark_eV": -8.1}, "As 4p": {"electrons_per_atom": 3.9, "centre_eV": -5.07, "lower_mark_eV": -6.9, "upper_mark_eV": -1.7}}, "states_at_the_fermi_level_per_eV_per_atom": 0.69, "mean_states_per_eV_per_atom_in_ranges_from_the_fermi_level": {"−1.5 to 0 eV": 1.26, "−0.3 to 0 eV": 0.65, "0 to 0.3 eV": 0.7, "0 to 1.5 eV": 0.47}, "shares_at_the_fermi_level_percent": {"Ni 3d": 72, "As 4p": 13, "Y 4d": 7, "As 4s": 1, "the rest": 7}, "states_at_the_fermi_level_per_eV_per_atom_of_its_element": {"Y 4d": 0.38, "Ni 3d": 0.8, "As 4s": 0.026, "As 4p": 0.37}}, "ground_state": {"method": "r²SCAN", "program": "our DFT code", "energy_above_hull_meV_per_atom": 66, "magnetic_order": "ferromagnetic"}, "notes_on_the_results": {"notes": ["Part of Y 4d lies far down, among the s bands, which pull its lower mark down to −8.6 eV, so that isn't given as a value.", "Within 1.5 eV of the Fermi level the density of states, per eV and atom and averaged over about 0.1 eV, is highest (2.39) at the lower end of that range. Within 1.5 eV of the Fermi level it is lowest (0.28) at the upper end of that range.", "The remaining notes are on the crystal's structure and ground state.", "DFT often gives a metal weak moments that the real one lacks, so this one's may not be real."]}, "run_times": {"this_property": ["Our DFT code, r²SCAN single point with density of states (8 atoms, 11×11×11 k-mesh, 20×20×20 k-mesh for the density of states, spin-polarised): 2.1 min on 16 vCPUs (AMD EPYC)."]}}